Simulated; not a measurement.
{"formula": "Ti2VMn5B2", "space_group": "P4/mbm", "property": "orbital make-up of the electronic states", "method": {"name": "r²SCAN, with Löwdin's projections of the states", "program": "our DFT code", "known_error": "In our tests on 61 crystals, our DFT code and VASP agreed within 0.05 eV on a centre and 1 point on a share nine times in ten, but another choice of orbitals often changes a share by 10 to 60% of itself, and typically moves a centre by 0.1 eV, or by 0.3 for an early metal's d and 0.7 for a metal's p."}, "notes": ["Our DFT code projects the states on free atoms' orbitals, made orthogonal by Löwdin's method, and our own script averages over energy, so counts and shares are approximate.", "A shell's centre is the mean energy of the middle 80% of its filled states, over all its element's atoms, and its marks are the means around their 10% and 90% points. Its count includes its share of the bonds, so a formally empty shell has one too.", "Energies are from the Fermi level, and states are counted down to −12 eV, or −17 for Ti 3d, V 3d and B 2p. A shell may have gaps between its marks, so its centre is a mean and needn't be a level. Weight in a distant band can pull a mark far out, and the centre too.", "Densities of states are of both spins, and are converged to about 5%, except beside narrow peaks and in dips. Those at the Fermi level are averaged over about 0.1 eV, so beside a steep edge they take in its tail.", "The rest of the states lies in shells that aren't named, such as most elements' outer s, or in no orbital, as between the atoms. Most metals' empty p shells aren't projected on, so their neighbours' counts and shares take in part of that weight.", "The remaining notes are on the crystal's structure and ground state.", "r²SCAN can give a metal moments that are too large, or that the real one lacks, and can choose the wrong order."], "values": {"filled_shells": {"Ti 3d": {"electrons_per_atom": 2.9, "centre_eV": -1.99, "lower_mark_eV": -4.5, "upper_mark_eV": -0.5}, "V 3d": {"electrons_per_atom": 4.0, "centre_eV": -2.11, "lower_mark_eV": -3.7, "upper_mark_eV": -0.9}, "Mn 3d": {"electrons_per_atom": 5.8, "centre_eV": -2.39, "lower_mark_eV": -4.3, "upper_mark_eV": -0.8}, "B 2p": {"electrons_per_atom": 2.8, "centre_eV": -3.79, "lower_mark_eV": -5.8, "upper_mark_eV": -1.4}}, "states_at_the_fermi_level_per_eV_per_atom": 0.44, "mean_states_per_eV_per_atom_in_ranges_from_the_fermi_level": {"−1.5 to 0 eV": 0.81, "−0.3 to 0 eV": 0.62, "0 to 0.3 eV": 0.45, "0 to 1.5 eV": 0.79}, "shares_at_the_fermi_level_percent": {"Mn 3d": 64, "Ti 3d": 20, "V 3d": 6, "B 2p": 3, "the rest": 6}, "states_at_the_fermi_level_per_eV_per_atom_of_its_element": {"Ti 3d": 0.43, "V 3d": 0.28, "Mn 3d": 0.56, "B 2p": 0.076}}, "structure": {"cell": {"a": 8.732, "c": 3.003}, "sites": [["Ti", "4g", 0.167, 0.667, 0], ["V", "2a", 0, 0, 0], ["Mn", "2c", 0, 0.5, 0.5], ["Mn", "8j", 0.0699, 0.2134, 0.5], ["B", "4g", 0.3771, 0.8771, 0]], "relaxed_in": "r²SCAN", "starting_structure": "a calculated one from the Alexandria database"}, "ground_state": {"method": "r²SCAN", "program": "our DFT code", "energy_above_hull_meV_per_atom": 61, "magnetic_order": "ferrimagnetic"}, "notes_on_the_results": {"notes": ["Within 1.5 eV of the Fermi level the density of states, per eV and atom and averaged over about 0.1 eV, is highest (1.47) at the lower end of that range. Within 1.5 eV of the Fermi level it is lowest (0.44) at the Fermi level."]}, "run_times": {"this_property": ["Our DFT code, r²SCAN single point with density of states (20 atoms, 192 k-points, 1,408-point k-mesh for the density of states, spin-polarised): 80 s on 16 vCPUs (AMD EPYC)."]}}